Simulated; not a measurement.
{"formula": "Ti2Ge3Si", "space_group": "C222_1", "property": "electron–phonon coupling and superconductivity", "method": {"name": "Harmonic phonons and their coupling to the electrons by linear response in r²SCAN, without spin–orbit coupling, and then the isotropic Eliashberg equations, with an assumed μ* of 0.13, the conventional value (arXiv:cond-mat/9604124), which we take at the phonons' root mean square energy", "program": "dft", "known_error": "In our tests on 39 superconductors it gave 0.3 to 5.5 times the measured transition temperature, and typically 1.3 times, on 20 its λ was typically 1.5 times the value inferred from experiment, and a few metals that hardly superconduct, or don't, got transitions of up to 12 K."}, "notes": ["The mesh of phonons stands for a supercell 12 Å wide. The electrons' smearing of 0.4 eV, with which the phonons were calculated, can hide a weak charge-density wave. For the sums over the Fermi surface, the phonons and their coupling were interpolated onto a much denser mesh.", "A transition temperature of zero means that none was found down to 0.1 K."], "values": {"electron_phonon_coupling_lambda": 0.3, "lambda_by_the_element_that_moves": {"Ti": 0.1, "Ge": 0.16, "Si": 0.05}, "three_lowest_branches_share_of_lambda_percent": 11, "most_strongly_coupled_share_of_the_zone_that_gives_half_of_lambda_percent": 41, "superconducting_temperature_K": 0.0, "superconducting_temperature_at_other_mu_star_K": {"0.10": 0.12, "0.16": 0}, "superconducting_temperature_anisotropic_K": 0.0, "sommerfeld_coefficient_with_phonon_enhancement_mJ_per_K2_per_mol_of_formula_units": 6.1, "states_of_both_spins_at_fermi_level_per_eV_per_atom": 0.33, "plasma_energy_eV": 5.0, "root_mean_square_fermi_speed_1e6_m_per_s": 0.66, "coupling_weighted_logarithmic_mean_phonon_energy_meV": 22, "coupling_weighted_root_mean_square_phonon_energy_meV": 26, "lambda_times_mean_square_phonon_energy_meV2": 200, "phonon_energy_below_which_half_of_lambda_lies_meV": 24, "highest_phonon_energy_meV": 45}, "structure": {"cell": {"a": 4.967, "b": 8.526, "c": 8.701}, "sites": [["Ti", "4a", 0.2468, 0, 0], ["Ti", "4b", 0, 0.2484, 0.25], ["Ge", "4b", 0, 0.5824, 0.25], ["Ge", "8c", 0.2443, 0.1661, 0.5032], ["Si", "4b", 0, 0.9156, 0.25]], "relaxed_in": "r²SCAN", "starting_structure": "an ordered model of a disordered alloy, made by putting other elements into a structure from the Materials Project or the Crystallography Open Database and relaxing it with the learned potential PET-OMat"}, "ground_state": {"method": "r²SCAN", "program": "dft", "energy_above_hull_meV_per_atom": 77, "magnetic_order": "none"}, "notes_on_the_results": {"notes": ["With an eighth of the points on the mesh for the Fermi surface, λ comes out 18% higher. That is usually mostly the coarser mesh's own error, and no error bar. The full mesh's density of states is within 3% of the converged one. The phonons' own mesh wasn't refined. At q = (0, 0, 0.5), q = (0, 1, 0.5) and q = (0.5, 0.5, 0) in the reciprocal axes of the cell that is given, where a distortion would double the primitive cell, the phonons are merely interpolated, so an instability there could be missed."]}, "run_times": {"this_property": ["r²SCAN single point (12 atoms, 48 k-points): 8 s on 4 vCPUs (AMD EPYC).", "r²SCAN single point (12 atoms, 500 k-points): 14 s on 16 vCPUs (AMD EPYC).", "r²SCAN relaxation (12 atoms, 216 k-points, 5 steps): 13 s on 16 vCPUs (AMD EPYC).", "r²SCAN DFPT electron–phonon coupling with its ground state, Boltzmann resistivity and Eliashberg equations (12 atoms, 324 k-points, 12-point q-mesh, 6,144-point fine k- and q-mesh): 5.8 h on 60 vCPUs (Intel Xeon).", "Together these used 351 vCPU-hours."]}}